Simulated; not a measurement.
{"formula": "La2Ti2SiO9", "space_group": "C2/m", "property": "lattice thermal conductivity", "of": {"temperature_K": 300}, "method": {"name": "the phonons' Boltzmann equation by relaxation times, with three-phonon and isotope scattering, and wave-like tunnelling between branches, on forces from r²SCAN", "program": "The DFT code and phono3py 4.13, with our own scripts for the force constants", "known_error": "In our tests near 300 K, some in PBEsol, crystals that were too anharmonic for this method or had imaginary modes came out at 0.3 to 4 times the measured value."}, "notes": ["An element's sites are numbered in the order in which the structure lists them.", "Wavevectors q are in the reciprocal axes of the conventional cell.", "The remaining notes are on the crystal's structure and ground state.", "In a wide-gap oxide of Ti, V, Nb, Ta, Mo or W, the gap in r²SCAN is typically 0 to 15% below the measured edge of absorption, by our tests."], "caution": "Some of these results are doubtful; see the notes after them.", "values": {"conductivity_W_per_m_K": null}, "structure": {"cell": {"a": 17.025, "b": 5.744, "c": 7.66, "beta": 111.09}, "sites": [["La", "4i", 0.1057, 0, 0.6947], ["La", "4i", 0.2114, 0, 0.3042], ["Ti", "4g", 0, 0.2412, 0], ["Ti", "4i", 0.4187, 0, 0.5523], ["Si", "4i", 0.3382, 0, 0.0208], ["O", "4h", 0, 0.2783, 0.5], ["O", "4i", 0.0242, 0, 0.1779], ["O", "4i", 0.2451, 0, 0.8695], ["O", "4i", 0.3463, 0, 0.2368], ["O", "4i", 0.4726, 0, 0.814], ["O", "8j", 0.1169, 0.2576, 0.0126], ["O", "8j", 0.1605, 0.2604, 0.4819]], "relaxed_in": "r²SCAN", "starting_structure": "a measured one from the Crystallography Open Database"}, "ground_state": {"method": "r²SCAN", "program": "dft", "energy_above_hull_meV_per_atom": 0, "magnetic_order": "none"}, "notes_on_the_results": {"notes": ["The conductivity isn't settled, since the fitted force constants give imaginary phonons, among them a long sound wave of 11i cm⁻¹ at q = (0, 0, 1/12) (in the Brillouin zone of C2/m), moving the atoms mostly along b, with 50% of its kinetic energy on La (27% on La1 and 23% on La2), 29% on O and 17% on Ti, so the crystal may be unstable at 0 K in this method, though the error from the fit or the k-points can be as large in a soft mode.", "With the imaginary modes simply left out, phono3py gives 1.8 W/(m K) at 300 K, as a mean over directions, with principal values from 1.3 to 2.2. That is by relaxation times and tunnelling, and without four-phonon scattering. It may be far off, and counts as no value. In our test in DFT, five real crystals with modes of up to 110i cm⁻¹ came out at 0.3 to 1.9 times their measured conductivities.", "Its harmonic spectrum, by frozen waves, leaves it unsettled whether any mode is imaginary. The lowest came out at 12i cm⁻¹ at q = (0, 0, 1/6)."]}, "run_times": {"this_property": ["Drawing of randomly displaced supercells: 3 s on 4 vCPUs (AMD EPYC).", "r²SCAN single point, 74 runs: from 11 s (112 atoms, 2 k-points) to 50 s (140 atoms, 6 k-points) on 16 vCPUs (AMD EPYC), summing to 28 min.", "r²SCAN DFPT permittivity and Born charges with their ground state (28 atoms, 36 k-points, further k-points of its own for the field's response): 30 s on 16 vCPUs (AMD EPYC).", "phono3py, harmonic phonons, after a fit of force constants to given forces (28 atoms, 210 q-points): 4.8 min on 16 vCPUs (AMD EPYC).", "phono3py, phonon Boltzmann transport by relaxation times with three-phonon scattering, after a fit of force constants to given forces (28 atoms, 210 q-points): 6.9 min on 16 vCPUs (Intel Xeon).", "Together these used 11 vCPU-hours."]}}